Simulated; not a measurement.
{"formula": "Ti12In3Sb", "space_group": "Pmmm", "property": "orbital make-up of the electronic states", "method": {"name": "r²SCAN, with Löwdin's projections of the states", "program": "our DFT code", "known_error": "In our tests on 61 crystals, our DFT code and VASP agreed within 0.05 eV on a centre and 1 point on a share nine times in ten, but another choice of orbitals often changes a share by 10 to 60% of itself, and typically moves a centre by 0.1 eV, or by 0.3 for an early metal's d and 0.7 for a metal's p."}, "notes": ["Our DFT code projects the states on free atoms' orbitals, made orthogonal by Löwdin's method, and our own script averages over energy, so counts and shares are approximate.", "A shell's centre is the mean energy of the middle 80% of its filled states, over all its element's atoms, and its marks are the means around their 10% and 90% points. Its count includes its share of the bonds, so a formally empty shell has one too.", "Energies are from the Fermi level, and states are counted down to −17 eV. A shell may have gaps between its marks, so its centre is a mean and needn't be a level. Weight in a distant band can pull a mark far out, and the centre too.", "Densities of states are of both spins, and are converged to about 5%, except beside narrow peaks and in dips. Those at the Fermi level are averaged over about 0.1 eV, so beside a steep edge they take in its tail.", "The rest of the states lies in shells that aren't named, such as most elements' outer s, or in no orbital, as between the atoms. Most metals' empty p shells aren't projected on, so their neighbours' counts and shares take in part of that weight.", "These states are calculated without spin–orbit coupling, which would split In 5p and Sb 5p.", "The remaining notes are on the crystal's structure and ground state.", "r²SCAN can give a metal moments that are too large, or that the real one lacks, and can choose the wrong order."], "caution": "The crystal's structure or ground state is in some doubt; see the notes after the results.", "values": {"filled_shells": {"Ti 3d": {"electrons_per_atom": 2.9, "centre_eV": -1.23, "lower_mark_eV": -3.3, "upper_mark_eV": -0.3}, "In 5s": {"electrons_per_atom": 1.2, "centre_eV": -6.42, "lower_mark_eV": -7.4, "upper_mark_eV": -3.9}, "In 5p": {"electrons_per_atom": 2.9, "centre_eV": -2.38, "lower_mark_eV": -4.2, "upper_mark_eV": -0.9}, "Sb 5s": {"electrons_per_atom": 1.5, "centre_eV": -10.66, "lower_mark_eV": -10.9, "upper_mark_eV": -8.1}, "Sb 5p": {"electrons_per_atom": 3.8, "centre_eV": -4.06, "lower_mark_eV": -5.0, "upper_mark_eV": -1.9}}, "states_at_the_fermi_level_per_eV_per_atom": 0.96, "mean_states_per_eV_per_atom_in_ranges_from_the_fermi_level": {"−1.5 to 0 eV": 1.22, "−0.3 to 0 eV": 0.95, "0 to 0.3 eV": 1.19, "0 to 1.5 eV": 0.99}, "shares_at_the_fermi_level_percent": {"Ti 3d": 87, "In 5p": 5, "Sb 5p": 1, "the rest": 7}, "states_at_the_fermi_level_per_eV_per_atom_of_its_element": {"Ti 3d": 1.11, "In 5s": 0.014, "In 5p": 0.25, "Sb 5s": 0.011, "Sb 5p": 0.11}}, "structure": {"cell": {"a": 5.246, "b": 5.244, "c": 10.494}, "sites": [["Ti", "2m", 0, 0.2521, 0], ["Ti", "2n", 0, 0.2513, 0.5], ["Ti", "2s", 0.5, 0, 0.1237], ["Ti", "2s", 0.5, 0, 0.3713], ["Ti", "4x", 0.2481, 0.5, 0.2516], ["In", "1f", 0.5, 0.5, 0], ["In", "2q", 0, 0, 0.2498], ["Sb", "1h", 0.5, 0.5, 0.5]], "relaxed_in": "r²SCAN", "starting_structure": "a calculated one from the Alexandria database"}, "ground_state": {"method": "r²SCAN", "program": "our DFT code", "energy_above_hull_meV_per_atom": 13, "magnetic_order": "antiferromagnetic", "kind_of_order_is_decided_in_this_method": false}, "notes_on_the_results": {"notes": ["Within 1.5 eV of the Fermi level the density of states, per eV and atom and averaged over about 0.1 eV, is highest (1.65) at −1.30 eV. It stays above half of that from −1.63 to +0.88 eV, which reaches beyond those 1.5 eV. Within 1.5 eV of the Fermi level it is lowest (0.51) at +1.05 eV.", "The remaining notes are on the crystal's structure and ground state.", "The magnetic order is undecided, since the lowest states are too close to rank with confidence.", "In its magnetic order, a distortion shifts atoms by up to 0.02 Å, which is averaged out in the structure that is given."]}, "run_times": {"this_property": ["Our DFT code, r²SCAN single point with density of states (32 atoms, 100 k-points, 567-point k-mesh for the density of states, spin-polarised): 5.2 min on 16 vCPUs (AMD EPYC)."]}}